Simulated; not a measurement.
{"formula": "Ca2MgPd2", "space_group": "P4/mbm", "property": "plasma frequency and Fermi velocity", "method": {"name": "r²SCAN", "program": "The DFT code and BoltzTraP2 26.3.1", "known_error": "In our tests on 28 metals, its plasma frequencies missed the measured ones by 13% in the median and were mostly too high, most of all in the magnets Fe and FeSn, at 1.7 and 2.6 times the measured."}, "notes": ["BoltzTraP2 interpolated the bands from 240 irreducible k-points. The sums over the Fermi surface are at 300 K, without spin–orbit coupling. The plasma frequency is Drude's, unscreened. All electrons are taken to have one mean free path λ, which isn't calculated. Correlations that make electrons heavier are left out."], "caution": "The crystal's structure or ground state is in some doubt; see the notes after the results.", "values": {"plasma_frequency_eV": 4.54, "rms_fermi_velocity_1e5_m_per_s": 6.61, "resistivity_times_mean_free_path_1e-16_ohm_m2": 16.4, "lowest_plasma_frequency_eV": 3.74, "highest_plasma_frequency_eV": 4.9, "resistivity_times_mean_free_path_along_best_axis_1e-16_ohm_m2": 14.0, "resistivity_times_mean_free_path_along_worst_axis_1e-16_ohm_m2": 25.3}, "structure": {"cell": {"a": 7.449, "c": 4.101}, "sites": [["Ca", "4g", 0.1667, 0.6667, 0], ["Mg", "2b", 0, 0, 0.5], ["Pd", "4h", 0.3662, 0.8662, 0.5]], "relaxed_in": "r²SCAN", "starting_structure": "a calculated one from the Open Quantum Materials Database"}, "ground_state": {"method": "r²SCAN", "program": "dft", "energy_above_hull_meV_per_atom": 65, "magnetic_order": "none"}, "notes_on_the_results": {"notes": ["The plasma frequency is 4.90 eV in the ab plane and 3.74 along c, with a root mean square of 4.54. On their own k-mesh, these sums have 0.41 states per eV and atom at the Fermi level.", "The resistivity times λ is 14.0 × 10⁻¹⁶ Ω m² in the ab plane and 25.3 along c, with a harmonic mean of 16.4.", "The remaining notes are on the crystal's structure and ground state.", "The crystal lies 65 meV per atom above another structure of this formula, one from the Materials Project in space group Immm."]}, "run_times": {"this_property": ["r²SCAN single point with band energies (10 atoms, 192 k-points, bands at 48 k-points): 31 s on 4 vCPUs (Intel Xeon).", "r²SCAN single point with band energies, 4 runs (10 atoms, 192 k-points): from 14 s (bands at 105 k-points) to 19 s (bands at 320 k-points) on 16 vCPUs (Intel Xeon), summing to 63 s.", "BoltzTraP2, band interpolation and Boltzmann transport, 3 runs (10 atoms): from 7 s (5 bands, 48 irreducible k-points) to 9 s (5 bands, 240 irreducible k-points) on 4 vCPUs (AMD EPYC), summing to 24 s.", "Together these used 20 vCPU-minutes."]}}